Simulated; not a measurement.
{"series": "On the (10-14) face of a dichloride of the CdCl₂ type, a metal atom takes 1 H in exchange for the surface's halide", "what_changes": "the compound", "about": "These values are gathered from the members' own records, and the series may have further members that aren't given here. A pair of members is compared in the methods that have both. The methods disagree on it if two put it in opposite orders, each by more than any stated margin, and it's otherwise too close to tell if one is within that margin. Signs are counted likewise. A percentage is null where the mean size is within the margin. Agreement between methods doesn't show that they're right.", "quantities": [{"quantity": "the energy to take up the last ligand from its acid, in eV", "methods_and_checks": ["A model of a step in thermal atomic layer etching. Materials and reagents are varied systematically, so this pair needn't be a known or workable etch. Each value is the energy of its equation's right side less the left, so a large positive one is a very unfavourable step. What isn't in square brackets is a gas. Each gas is the one written molecule, though some would condense or form dimers, as those of Al and Ga do strongly. Plane-wave PAW DFT, with no zero-point terms. Learned potentials proposed the structures, r²SCAN+rVV10 converged them, and any other method is a single point on those. RPBE has no dispersion term, so can put a state that dispersion binds, as it does a large adsorbed molecule, far too high. This sort missed our check against the temperatures at which chlorosilanes and TiCl₄ begin to etch fluoride powders, which tests only an order. Over 17 cases, the energy of an atom's whole removal from one flat face in r²SCAN+rVV10 put 28 of 38 like pairs (74%) in the measured order, where the mark was 75% and chance gives 50%. Those cases rest on seven slabs, and no other ligand or sort of surface was tested. With two or more ligands on the atom, one search alone can miss a far lower form. "], "members": [{"member": "CoCl₂", "note": "[surface] + H₂ → [Co with 1 H] + HCl. HSE06-D3(BJ), RPBE and rev-vdW-DF2 are less sure here. Its own record lists a doubt.", "r²SCAN+rVV10": 1.75, "HSE06-D3(BJ)": 1.75, "rev-vdW-DF2": 1.17, "RPBE": 0.93}, {"member": "FeCl₂", "note": "[surface] + H₂ → [Fe with 1 H] + HCl. With 1 H, 1 H lies under the surface, and no way there was calculated. So that state's energy isn't that of binding on top. HSE06-D3(BJ), RPBE and rev-vdW-DF2 are less sure here. Its own record lists a doubt.", "r²SCAN+rVV10": 1.72, "HSE06-D3(BJ)": 1.78, "rev-vdW-DF2": 1.45, "RPBE": 1.02}, {"member": "MgCl₂", "note": "[surface] + H₂ → [Mg with 1 H] + HCl.", "r²SCAN+rVV10": 2.29, "HSE06-D3(BJ)": 2.22, "rev-vdW-DF2": 2.12, "RPBE": 1.82, "ωB97M-V": 2.21}, {"member": "MnCl₂", "note": "[surface] + H₂ → [Mn with 1 H] + HCl.", "r²SCAN+rVV10": 2.04, "HSE06-D3(BJ)": 1.96, "rev-vdW-DF2": 1.9, "RPBE": 1.55, "ωB97M-V": 1.97}, {"member": "NiCl₂", "note": "[surface] + H₂ → [Ni with 1 H] + HCl. By DFT, the surface with 1 H on its Ni atom and 1 Cl fewer is metastable by about 0.3 eV. HSE06-D3(BJ) is less sure here.", "HSE06-D3(BJ)": 1.79, "rev-vdW-DF2": 1.47, "RPBE": 1.16, "ωB97M-V": 1.81}]}, {"quantity": "the energy for the atom to leave with its ligands, in eV", "methods_and_checks": ["A model of a step in thermal atomic layer etching. Materials and reagents are varied systematically, so this pair needn't be a known or workable etch. Each value is the energy of its equation's right side less the left, so a large positive one is a very unfavourable step. What isn't in square brackets is a gas. Each gas is the one written molecule, though some would condense or form dimers, as those of Al and Ga do strongly. Plane-wave PAW DFT, with no zero-point terms. Learned potentials proposed the structures, r²SCAN+rVV10 converged them, and any other method is a single point on those. RPBE has no dispersion term, so can put a state that dispersion binds, as it does a large adsorbed molecule, far too high. This sort missed our check against the temperatures at which chlorosilanes and TiCl₄ begin to etch fluoride powders, which tests only an order. Over 17 cases, the energy of an atom's whole removal from one flat face in r²SCAN+rVV10 put 28 of 38 like pairs (74%) in the measured order, where the mark was 75% and chance gives 50%. Those cases rest on seven slabs, and no other ligand or sort of surface was tested. With two or more ligands on the atom, one search alone can miss a far lower form. "], "members": [{"member": "CoCl₂", "note": "[Co with 1 H] → [vacancy] + CoHCl. HSE06-D3(BJ), RPBE and rev-vdW-DF2 are less sure here. Its own record lists a doubt.", "r²SCAN+rVV10": 2.81, "HSE06-D3(BJ)": 2.86, "rev-vdW-DF2": 2.65, "RPBE": 1.54}, {"member": "FeCl₂", "note": "[Fe with 1 H] → [vacancy] + FeHCl. With 1 H, 1 H lies under the surface, and no way there was calculated. So that state's energy isn't that of binding on top. HSE06-D3(BJ), RPBE and rev-vdW-DF2 are less sure here. Its own record lists a doubt.", "r²SCAN+rVV10": 2.46, "HSE06-D3(BJ)": 3.37, "rev-vdW-DF2": 1.81, "RPBE": 0.83}, {"member": "MgCl₂", "note": "[Mg with 1 H] → [vacancy] + MgHCl.", "r²SCAN+rVV10": 2.98, "HSE06-D3(BJ)": 3.04, "rev-vdW-DF2": 2.69, "RPBE": 1.88, "ωB97M-V": 2.95}, {"member": "MnCl₂", "note": "[Mn with 1 H] → [vacancy] + MnHCl.", "r²SCAN+rVV10": 2.52, "HSE06-D3(BJ)": 2.7, "rev-vdW-DF2": 2.14, "RPBE": 1.17, "ωB97M-V": 2.75}, {"member": "NiCl₂", "note": "[Ni with 1 H] → [vacancy] + NiHCl. By DFT, the surface with 1 H on its Ni atom and 1 Cl fewer is metastable by about 0.3 eV. HSE06-D3(BJ) is less sure here.", "r²SCAN+rVV10": 3.08, "HSE06-D3(BJ)": 2.94, "rev-vdW-DF2": 2.9, "RPBE": 1.72, "ωB97M-V": 3.06}], "agreement": {"margin": 0.03, "all methods but RPBE": {"on_each_member's_sign": {"agree": 5, "disagree": 0}, "on_each_pair's_order": {"agree": 5, "disagree": 5}}, "all methods": {"on_each_member's_sign": {"agree": 5, "disagree": 0}, "on_each_pair's_order": {"agree": 5, "disagree": 5}}, "HSE06-D3(BJ) against r²SCAN+rVV10": {"on_each_member's_sign": {"agree": 5, "disagree": 0}, "on_each_pair's_order": {"agree": 5, "disagree": 5}, "mean_difference": 0.212, "mean_absolute_difference_as_percent_of_the_mean_size": 9.7, "mean_absolute_difference_in_changes_between_members_as_percent_of_their_mean_size": 131.2}, "rev-vdW-DF2 against r²SCAN+rVV10": {"on_each_member's_sign": {"agree": 5, "disagree": 0}, "on_each_pair's_order": {"agree": 10, "disagree": 0}, "mean_difference": -0.332, "mean_absolute_difference_as_percent_of_the_mean_size": 12.0, "mean_absolute_difference_in_changes_between_members_as_percent_of_their_mean_size": 69.4}, "ωB97M-V against r²SCAN+rVV10": {"on_each_member's_sign": {"agree": 3, "disagree": 0}, "on_each_pair's_order": {"agree": 3, "disagree": 0}, "mean_difference": 0.06, "mean_absolute_difference_as_percent_of_the_mean_size": 3.3, "mean_absolute_difference_in_changes_between_members_as_percent_of_their_mean_size": 46.4}, "RPBE against r²SCAN+rVV10": {"on_each_member's_sign": {"agree": 5, "disagree": 0}, "on_each_pair's_order": {"agree": 9, "disagree": 1}, "mean_difference": -1.34, "mean_absolute_difference_as_percent_of_the_mean_size": 48.4, "mean_absolute_difference_in_changes_between_members_as_percent_of_their_mean_size": 67.6}}}, {"quantity": "the energy of the whole removal from this site, in eV", "methods_and_checks": ["A model of a step in thermal atomic layer etching. Materials and reagents are varied systematically, so this pair needn't be a known or workable etch. Each value is the energy of its equation's right side less the left, so a large positive one is a very unfavourable step. What isn't in square brackets is a gas. Each gas is the one written molecule, though some would condense or form dimers, as those of Al and Ga do strongly. Plane-wave PAW DFT, with no zero-point terms. Learned potentials proposed the structures, r²SCAN+rVV10 converged them, and any other method is a single point on those. RPBE has no dispersion term, so can put a state that dispersion binds, as it does a large adsorbed molecule, far too high. This sort missed our check against the temperatures at which chlorosilanes and TiCl₄ begin to etch fluoride powders, which tests only an order. Over 17 cases, the energy of an atom's whole removal from one flat face in r²SCAN+rVV10 put 28 of 38 like pairs (74%) in the measured order, where the mark was 75% and chance gives 50%. Those cases rest on seven slabs, and no other ligand or sort of surface was tested. With two or more ligands on the atom, one search alone can miss a far lower form. "], "members": [{"member": "CoCl₂", "note": "[surface] + H₂ → [vacancy] + CoHCl + HCl. HSE06-D3(BJ), RPBE and rev-vdW-DF2 are less sure here. Its own record lists a doubt.", "r²SCAN+rVV10": 4.56, "HSE06-D3(BJ)": 4.6, "rev-vdW-DF2": 3.82, "RPBE": 2.47, "ωB97M-V": 4.68}, {"member": "FeCl₂", "note": "[surface] + H₂ → [vacancy] + FeHCl + HCl. HSE06-D3(BJ), RPBE and rev-vdW-DF2 are less sure here. Its own record lists a doubt.", "r²SCAN+rVV10": 4.18, "HSE06-D3(BJ)": 5.15, "rev-vdW-DF2": 3.26, "RPBE": 1.85}, {"member": "MgCl₂", "note": "[surface] + H₂ → [vacancy] + MgHCl + HCl.", "r²SCAN+rVV10": 5.27, "HSE06-D3(BJ)": 5.26, "rev-vdW-DF2": 4.81, "RPBE": 3.7, "ωB97M-V": 5.16}, {"member": "MnCl₂", "note": "[surface] + H₂ → [vacancy] + MnHCl + HCl.", "r²SCAN+rVV10": 4.56, "HSE06-D3(BJ)": 4.65, "rev-vdW-DF2": 4.03, "RPBE": 2.71, "ωB97M-V": 4.72}, {"member": "NiCl₂", "note": "[surface] + H₂ → [vacancy] + NiHCl + HCl.", "r²SCAN+rVV10": 4.99, "HSE06-D3(BJ)": 4.74, "rev-vdW-DF2": 4.37, "RPBE": 2.89, "ωB97M-V": 4.87}], "agreement": {"margin": 0.03, "all methods but RPBE": {"on_each_member's_sign": {"agree": 5, "disagree": 0}, "on_each_pair's_order": {"agree": 6, "disagree": 3, "too_close_to_tell": 1}}, "all methods": {"on_each_member's_sign": {"agree": 5, "disagree": 0}, "on_each_pair's_order": {"agree": 6, "disagree": 3, "too_close_to_tell": 1}}, "HSE06-D3(BJ) against r²SCAN+rVV10": {"on_each_member's_sign": {"agree": 5, "disagree": 0}, "on_each_pair's_order": {"agree": 6, "disagree": 3, "too_close_to_tell": 1}, "mean_difference": 0.168, "mean_absolute_difference_as_percent_of_the_mean_size": 5.8, "mean_absolute_difference_in_changes_between_members_as_percent_of_their_mean_size": 97.3}, "rev-vdW-DF2 against r²SCAN+rVV10": {"on_each_member's_sign": {"agree": 5, "disagree": 0}, "on_each_pair's_order": {"agree": 9, "disagree": 0, "too_close_to_tell": 1}, "mean_difference": -0.654, "mean_absolute_difference_as_percent_of_the_mean_size": 13.9, "mean_absolute_difference_in_changes_between_members_as_percent_of_their_mean_size": 43.3}, "ωB97M-V against r²SCAN+rVV10": {"on_each_member's_sign": {"agree": 4, "disagree": 0}, "on_each_pair's_order": {"agree": 5, "disagree": 0, "too_close_to_tell": 1}, "mean_difference": 0.0125, "mean_absolute_difference_as_percent_of_the_mean_size": 2.6, "mean_absolute_difference_in_changes_between_members_as_percent_of_their_mean_size": 41.8}, "RPBE against r²SCAN+rVV10": {"on_each_member's_sign": {"agree": 5, "disagree": 0}, "on_each_pair's_order": {"agree": 9, "disagree": 0, "too_close_to_tell": 1}, "mean_difference": -1.99, "mean_absolute_difference_as_percent_of_the_mean_size": 42.2, "mean_absolute_difference_in_changes_between_members_as_percent_of_their_mean_size": 67.8}}}, {"quantity": "the energy of the whole removal from the bulk crystal, in eV", "methods_and_checks": ["A model of a step in thermal atomic layer etching. Materials and reagents are varied systematically, so this pair needn't be a known or workable etch. Each value is the energy of its equation's right side less the left, so a large positive one is a very unfavourable step. What isn't in square brackets is a gas. Each gas is the one written molecule, though some would condense or form dimers, as those of Al and Ga do strongly. Plane-wave PAW DFT, with no zero-point terms. Learned potentials proposed the structures, r²SCAN+rVV10 converged them, and any other method is a single point on those. RPBE has no dispersion term, so can put a state that dispersion binds, as it does a large adsorbed molecule, far too high. This sort missed our check against the temperatures at which chlorosilanes and TiCl₄ begin to etch fluoride powders, which tests only an order. Over 17 cases, the energy of an atom's whole removal from one flat face in r²SCAN+rVV10 put 28 of 38 like pairs (74%) in the measured order, where the mark was 75% and chance gives 50%. Those cases rest on seven slabs, and no other ligand or sort of surface was tested. With two or more ligands on the atom, one search alone can miss a far lower form. "], "members": [{"member": "CoCl₂", "note": "[Co's share of the crystal] + H₂ → CoHCl + HCl. Its own record lists a doubt.", "r²SCAN+rVV10": 4.02, "HSE06-D3(BJ)": 3.93, "rev-vdW-DF2": 3.59, "RPBE": 2.36, "ωB97M-V": 3.95}, {"member": "FeCl₂", "note": "[Fe's share of the crystal] + H₂ → FeHCl + HCl. Its own record lists a doubt.", "r²SCAN+rVV10": 3.93, "HSE06-D3(BJ)": 3.86, "rev-vdW-DF2": 3.62, "RPBE": 2.34}, {"member": "MgCl₂", "note": "[Mg's share of the crystal] + H₂ → MgHCl + HCl.", "r²SCAN+rVV10": 4.59, "HSE06-D3(BJ)": 4.56, "rev-vdW-DF2": 4.16, "RPBE": 3.25, "ωB97M-V": 4.47}, {"member": "MnCl₂", "note": "[Mn's share of the crystal] + H₂ → MnHCl + HCl.", "r²SCAN+rVV10": 4.04, "HSE06-D3(BJ)": 4.05, "rev-vdW-DF2": 3.62, "RPBE": 2.51, "ωB97M-V": 4.1}, {"member": "NiCl₂", "note": "[Ni's share of the crystal] + H₂ → NiHCl + HCl.", "r²SCAN+rVV10": 4.18, "HSE06-D3(BJ)": 4.0, "rev-vdW-DF2": 3.66, "RPBE": 2.39, "ωB97M-V": 4.03}], "agreement": {"margin": 0.03, "all methods but RPBE": {"on_each_member's_sign": {"agree": 5, "disagree": 0}, "on_each_pair's_order": {"agree": 6, "disagree": 1, "too_close_to_tell": 3}}, "all methods": {"on_each_member's_sign": {"agree": 5, "disagree": 0}, "on_each_pair's_order": {"agree": 5, "disagree": 1, "too_close_to_tell": 4}}, "HSE06-D3(BJ) against r²SCAN+rVV10": {"on_each_member's_sign": {"agree": 5, "disagree": 0}, "on_each_pair's_order": {"agree": 8, "disagree": 1, "too_close_to_tell": 1}, "mean_difference": -0.072, "mean_absolute_difference_as_percent_of_the_mean_size": 1.8, "mean_absolute_difference_in_changes_between_members_as_percent_of_their_mean_size": 29.7}, "rev-vdW-DF2 against r²SCAN+rVV10": {"on_each_member's_sign": {"agree": 5, "disagree": 0}, "on_each_pair's_order": {"agree": 7, "disagree": 0, "too_close_to_tell": 3}, "mean_difference": -0.422, "mean_absolute_difference_as_percent_of_the_mean_size": 10.2, "mean_absolute_difference_in_changes_between_members_as_percent_of_their_mean_size": 29.1}, "ωB97M-V against r²SCAN+rVV10": {"on_each_member's_sign": {"agree": 4, "disagree": 0}, "on_each_pair's_order": {"agree": 4, "disagree": 1, "too_close_to_tell": 1}, "mean_difference": -0.07, "mean_absolute_difference_as_percent_of_the_mean_size": 2.4, "mean_absolute_difference_in_changes_between_members_as_percent_of_their_mean_size": 36.8}, "RPBE against r²SCAN+rVV10": {"on_each_member's_sign": {"agree": 5, "disagree": 0}, "on_each_pair's_order": {"agree": 6, "disagree": 1, "too_close_to_tell": 3}, "mean_difference": -1.58, "mean_absolute_difference_as_percent_of_the_mean_size": 38.1, "mean_absolute_difference_in_changes_between_members_as_percent_of_their_mean_size": 69.6}}}]}